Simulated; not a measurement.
{"formula": "LiBaTe2", "space_group": "P4/nmm", "property": "plasma frequency and Fermi velocity", "method": {"name": "r²SCAN+rVV10", "program": "The DFT code and BoltzTraP2 26.3.1", "known_error": "In our tests on 28 metals, its plasma frequencies missed the measured ones by 13% in the median and were mostly too high, most of all in the magnets Fe and FeSn, at 1.7 and 2.6 times the measured."}, "notes": ["BoltzTraP2 interpolated the bands from 9744 irreducible k-points. The sums over the Fermi surface are at 300 K, without spin–orbit coupling. The plasma frequency is Drude's, unscreened. All electrons are taken to have one mean free path λ, which isn't calculated. Correlations that make electrons heavier are left out."], "caution": "Some of these results are doubtful; see the notes after them.", "structure": {"origin_choice": 2, "cell": {"a": 4.697, "c": 11.368}, "sites": [["Li", "2a", 0.75, 0.25, 0], ["Ba", "2c", 0.25, 0.25, 0.2747], ["Te", "2b", 0.75, 0.25, 0.5], ["Te", "2c", 0.25, 0.25, 0.862]], "relaxed_in": "r²SCAN+rVV10", "starting_structure": "a calculated one from the Alexandria database"}, "values": {"plasma_frequency_eV": 4.31, "rms_fermi_velocity_1e5_m_per_s": 13.7, "resistivity_times_mean_free_path_1e-16_ohm_m2": 36.3, "lowest_plasma_frequency_eV": 0.12, "highest_plasma_frequency_eV": 5.27, "resistivity_times_mean_free_path_along_best_axis_1e-16_ohm_m2": 24.2, "resistivity_times_mean_free_path_along_worst_axis_1e-16_ohm_m2": null}, "ground_state": {"method": "r²SCAN+rVV10", "program": "dft", "energy_above_hull_meV_per_atom": 41, "magnetic_order": "none"}, "notes_on_the_results": {"notes": ["The plasma frequency is 5.27 eV in the ab plane and 0.12 along c, with a root mean square of 4.31. On their own k-mesh, these sums have 0.12 states per eV and atom at the Fermi level.", "The resistivity times λ is 24.2 × 10⁻¹⁶ Ω m² in the ab plane and 42000 along c, with a harmonic mean of 36.3. A product of over 999 isn't given as a value, since it is only rough, and the k-mesh's noise can make it far too low.", "A plasma frequency under 0.2 eV may be mostly the k-mesh's noise."]}, "run_times": {"this_property": ["r²SCAN+rVV10 single point with band energies (8 atoms, 196 k-points, bands at 40 k-points): 24 s on 4 vCPUs (Intel Xeon).", "r²SCAN+rVV10 single point with band energies, 16 runs (8 atoms, 196 k-points): from 7 s (bands at 320 k-points) to 59 s (bands at 2,436 k-points) on 16 vCPUs, summing to 6.7 min.", "BoltzTraP2, band interpolation and Boltzmann transport, 5 runs (8 atoms, 2 bands): from 5 s (40 irreducible k-points) to 17 s (1,350 irreducible k-points) on 4 vCPUs (AMD EPYC), summing to 37 s.", "BoltzTraP2, band interpolation and Boltzmann transport, 2 runs (8 atoms, 2 bands): 56 s (3,570 irreducible k-points) and 8.1 min (9,744 irreducible k-points) on 32 vCPUs.", "Together these used 6.7 vCPU-hours."]}}